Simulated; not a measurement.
{"material": "amorphous W₇₁Zr₂₉", "family": "amorphous metals", "design": {"base": "W", "second": "Zr", "second_percent": 29, "third": null, "third_percent": 0, "fourth": null, "fourth_percent": 0}, "nominal_atomic_percent": {"W": 71.0, "Zr": 29.0}, "method": "One cell of this glass, which learned potentials quenched from the melt and DFT then relaxed. One cell's values scatter about the glass's. So fast a quench leaves more disorder than a real glass has, and the composition may really crystallise or unmix. VASP then calculated the cells in r²SCAN at one k-point, without spin. A cell counts as relaxed if no force is over 0.15 eV/Å. For the moduli, our DFT code relaxed the atoms of this cell further, to a tolerance of 0.01 eV/Å, in r²SCAN at one k-point, at VASP's volume and with spin treated as in VASP. No atom moved by more than 0.03 Å. Our DFT code then relaxed the atoms again under each of six strains, at ±1%. A cell gives no moduli if an atom then moves by over 0.15 Å. One k-point is coarse for a metal, so a finer mesh could move the moduli either way. The moduli are Voigt's averages, an upper bound. Neighbours are counted within the mean of their solid-angle shells, and their means are over the atoms. The mean bond length averages each kind of bond's median. The formation energy is from the elements' crystals and molecules, whose runs had their own cutoff and k-meshes, with no correction.", "check_against_measurements": {"summary": "Against measurements on amorphous metals, this method's mean error, and its root-mean-square error in a change, were: density 3% high and 9% (31 cases); Young's modulus 9% low and 17% (58 cases, and 2 with no value). Over amorphous materials of all sorts, they were 1% high and 2% for 50 bond lengths, and 1% high and 13% for 53 coordination numbers. No formation energy or thermal conductivity was compared. Magnetisations were compared almost only for alloys rich in Fe, Co and Ni. The spins start parallel, so a dilute alloy can keep a moment here and really be no ferromagnet, as Co₄₅Y₅₅ did, with 0.12 T. Moduli for which DFT relaxed the atoms under strain, as here, weren't compared with measurements. In those that were, a learned potential proposed how the atoms shift, which relaxes them less fully, and so gives stiffer values. So this record's method is probably further below measured moduli, on average, than that comparison shows.", "properties": {"density": {"bar": "missed, with an error in a change of 9%, against a bar of 5.5% and 80% for predicting no change", "least_change_taken_as_resolved": "10%"}, "Young's modulus": {"bar": "unchecked", "least_change_taken_as_resolved": "22%"}}}, "atoms_in_the_cell": {"W": 71, "Zr": 29}, "density_g_per_cm3": 14.258, "youngs_modulus_gpa": 124.602, "mean_coordination": 12.78, "mean_bond_length_angstrom": 2.992, "formation_energy_ev_per_atom": 0.303, "bulk_modulus_gpa": 192.504, "shear_modulus_gpa": 44.752, "failures": [], "structure_from_the_learned_potential": {"cubic_cell_side_angstrom": 12.228, "positions_angstrom": {"W": [[9.849, 10.835, 7.462], [3.527, 3.57, 11.14], [3.286, 4.584, 3.121], [7.626, 4.247, 11.226], [3.332, 8.387, 7.518], [10.262, 8.277, 0.721], [6.192, 1.43, 7.409], [10.365, 10.968, 1.371], [5.484, 5.628, 10.952], [3.455, 2.475, 1.413], [9.873, 11.776, 4.646], [9.141, 9.241, 3.256], [7.951, 2.807, 1.57], [3.948, 12.181, 2.821], [7.344, 8.886, 8.626], [10.518, 1.278, 2.001], [1.159, 7.524, 0.402], [0.523, 3.167, 1.563], [6.075, 0.293, 1.213], [11.264, 6.606, 5.967], [10.105, 4.322, 5.18], [1.779, 1.628, 6.432], [11.438, 5.796, 1.001], [0.469, 4.794, 11.071], [7.258, 5.976, 8.713], [1.696, 8.941, 9.734], [3.826, 10.531, 9.718], [9.952, 6.646, 3.372], [12.005, 5.879, 8.651], [8.91, 2.189, 4.167], [8.184, 0.024, 2.674], [0.146, 10.008, 12.116], [1.924, 11.801, 4.543], [0.136, 8.787, 7.582], [5.026, 8.005, 9.561], [7.567, 0.32, 5.619], [2.732, 2.089, 3.945], [10.613, 9.084, 5.343], [4.361, 5.665, 7.62], [7.802, 4.738, 3.58], [5.714, 7.598, 6.646], [7.809, 11.816, 8.536], [5.557, 7.71, 0.242], [11.782, 10.785, 9.239], [5.771, 2.729, 0.1], [1.624, 6.386, 6.962], [3.443, 6.786, 5.082], [5.343, 5.15, 4.778], [8.569, 0.573, 12.169], [9.618, 4.874, 7.709], [11.924, 10.923, 3.449], [7.866, 7.603, 10.847], [12.052, 11.509, 6.205], [6.263, 11.038, 3.77], [2.38, 4.252, 5.649], [3.251, 9.186, 11.862], [10.285, 3.96, 2.565], [8.386, 2.971, 9.137], [2.171, 5.017, 0.779], [9.808, 0.769, 9.71], [1.593, 11.692, 10.591], [4.386, 2.992, 6.427], [11.26, 3.171, 9.358], [0.398, 1.08, 8.562], [12.16, 3.899, 6.814], [11.519, 0.48, 11.603], [9.739, 5.542, 10.386], [1.325, 2.225, 11.253], [4.865, 9.928, 1.649], [4.326, 0.387, 5.634], [11.934, 8.281, 2.674]], "Zr": [[11.559, 7.747, 10.548], [6.436, 7.638, 3.366], [7.72, 9.652, 5.803], [8.277, 6.718, 5.771], [0.61, 5.441, 3.766], [2.217, 11.002, 7.415], [6.16, 10.325, 11.067], [4.168, 9.658, 4.761], [1.117, 0.45, 1.618], [7.294, 3.81, 6.39], [2.066, 10.001, 2.188], [5.541, 4.933, 1.622], [3.35, 7.367, 2.283], [9.899, 1.732, 6.929], [7.649, 9.699, 1.111], [10.237, 3.211, 11.978], [2.064, 3.785, 8.623], [3.739, 0.107, 12.092], [5.494, 3.585, 9.11], [9.378, 10.274, 10.743], [11.996, 1.936, 4.373], [8.368, 6.063, 1.022], [2.722, 6.428, 10.211], [1.319, 8.763, 5.028], [5.876, 2.202, 3.65], [6.379, 0.975, 10.341], [5.422, 10.703, 7.493], [3.509, 1.123, 8.835], [9.746, 7.9, 8.196]]}}, "structure_relaxed_by_dft": {"cubic_cell_side_angstrom": 12.228, "positions_angstrom": {"W": [[9.846, 10.8, 7.542], [3.459, 3.619, 11.093], [3.374, 4.599, 3.211], [7.578, 4.218, 11.198], [3.385, 8.297, 7.465], [10.237, 8.279, 0.713], [6.178, 1.442, 7.402], [10.361, 10.957, 1.401], [5.457, 5.618, 10.931], [3.33, 2.574, 1.405], [9.896, 11.737, 4.702], [9.205, 9.251, 3.318], [7.871, 2.744, 1.525], [3.944, 0.007, 2.825], [7.245, 9.03, 8.699], [10.469, 1.287, 1.994], [1.14, 7.501, 0.42], [0.543, 3.255, 1.619], [6.104, 0.297, 1.243], [11.23, 6.608, 5.949], [10.108, 4.321, 5.163], [1.756, 1.596, 6.421], [11.419, 5.788, 1.006], [0.422, 4.723, 11.097], [7.234, 5.968, 8.746], [1.728, 9.012, 9.834], [3.914, 10.483, 9.692], [9.917, 6.607, 3.366], [12.012, 5.851, 8.657], [8.912, 2.199, 4.14], [8.184, 0.009, 2.746], [0.153, 9.984, 12.128], [1.919, 11.777, 4.531], [0.241, 8.702, 7.681], [4.966, 8.001, 9.673], [7.573, 0.364, 5.628], [2.67, 2.085, 3.903], [10.648, 9.093, 5.395], [4.229, 5.682, 7.637], [7.785, 4.747, 3.559], [5.793, 7.528, 6.744], [7.778, 11.86, 8.524], [5.673, 7.722, 0.216], [11.807, 10.791, 9.226], [5.639, 2.809, 0.099], [1.57, 6.372, 6.883], [3.39, 6.84, 5.041], [5.397, 5.303, 4.893], [8.625, 0.492, 0.055], [9.638, 4.877, 7.687], [11.948, 10.908, 3.443], [7.882, 7.643, 10.784], [12.059, 11.496, 6.227], [6.259, 11.049, 3.801], [2.331, 4.256, 5.605], [3.355, 9.178, 11.884], [10.262, 3.953, 2.543], [8.4, 2.999, 9.095], [2.195, 5.057, 0.822], [9.837, 0.743, 9.638], [1.634, 11.666, 10.569], [4.342, 3.005, 6.374], [11.231, 3.191, 9.323], [0.473, 1.062, 8.627], [12.14, 3.862, 6.815], [11.466, 0.348, 11.582], [9.706, 5.513, 10.351], [1.28, 2.162, 11.197], [4.904, 9.953, 1.654], [4.293, 0.412, 5.626], [11.909, 8.281, 2.628]], "Zr": [[11.532, 7.743, 10.57], [6.49, 7.603, 3.321], [7.76, 9.63, 5.792], [8.277, 6.682, 5.754], [0.602, 5.448, 3.726], [2.264, 10.959, 7.407], [6.217, 10.437, 11.117], [4.168, 9.641, 4.714], [1.082, 0.481, 1.578], [7.331, 3.729, 6.331], [2.103, 10.032, 2.152], [5.536, 4.976, 1.656], [3.398, 7.401, 2.225], [9.952, 1.693, 6.906], [7.696, 9.673, 1.135], [10.219, 3.16, 11.971], [2.048, 3.751, 8.599], [3.74, 0.137, 12.084], [5.485, 3.587, 9.058], [9.386, 10.266, 10.731], [11.987, 1.916, 4.352], [8.366, 6.017, 0.977], [2.634, 6.414, 10.174], [1.286, 8.792, 5.014], [5.836, 2.236, 3.679], [6.55, 1.123, 10.418], [5.429, 10.7, 7.351], [3.564, 1.117, 8.871], [9.707, 7.883, 8.226]]}}, "run_times": ["tight r²SCAN relaxation in our DFT code, 6 runs (100 atoms): 28 to 61 s each on 16 vCPUs (AMD EPYC, Intel Xeon).", "r²SCAN relaxations in our DFT code at a strain of each sign, 22 runs (100 atoms): 57 to 226 s each on 16 vCPUs (AMD EPYC, Intel Xeon)."]}